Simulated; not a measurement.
{"formula": "NaLiAg2Cl4", "space_group": "Pmn2_1", "property": "effective masses", "method": {"name": "r²SCAN+rVV10 without spin–orbit coupling or phonons, as the bare bands' conductivity masses, averaged over each edge's carriers at 300 K", "program": "The DFT code and BoltzTraP2 26.3.1", "known_error": "In our tests against HSE06 with spin–orbit coupling, r²SCAN's mean masses were 8% off for the electrons of 12 semiconductors and 13% off for the holes of nine, which were mostly too light."}, "notes": ["A carrier's mass is the harmonic mean over directions.", "The distance to the next band is the least at one k-point, among the states within 0.1 eV of the edge.", "Spin–orbit coupling splits a degenerate valence top, and can make the holes' density-of-states mass lighter.", "The calculated cell is nearly 2 copies of a smaller one. That folds the bands, so the next band can be the same one, brought from another wavevector.", "The remaining notes are on the crystal's structure and ground state.", "r²SCAN+rVV10 puts Cu's and Ag's filled d levels too high, so such a compound's gap is typically 1 to 2 eV too narrow, and can close."], "caution": "The crystal's structure or ground state is in some doubt; see the notes after the results.", "structure": {"cell": {"a": 10.818, "b": 5.473, "c": 5.473}, "sites": [["Na", "2a", 0, 0.2509, 0], ["Li", "2a", 0, 0.7567, 0.4945], ["Ag", "4b", 0.25, 0.2499, 0.5005], ["Cl", "2a", 0, 0.2475, 0.5003], ["Cl", "2a", 0, 0.7506, 0.003], ["Cl", "4b", 0.2346, 0.7496, 0.5009]], "relaxed_in": "r²SCAN+rVV10", "starting_structure": "a calculated one from the Alexandria database"}, "values": {"electron_mass_mₑ": 0.33, "electron_masses_by_direction_mₑ": {"along c": 0.32, "along b": 0.32, "along a": 0.33}, "electron_density_of_states_mass_mₑ": 0.32, "effective_density_of_conduction_states_at_300_K_per_cm3": 4.6e+18, "distance_to_the_next_conduction_band_eV": 0.93, "hole_mass_mₑ": 0.8, "hole_masses_by_direction_mₑ": {"along a": 0.41, "along c": 1.5, "along b": 1.5}, "hole_density_of_states_mass_mₑ": 1.9, "effective_density_of_valence_states_at_300_K_per_cm3": 6.6e+19, "distance_to_the_next_valence_band_eV": 0.0}, "ground_state": {"method": "r²SCAN+rVV10", "program": "dft", "energy_above_hull_meV_per_atom": 20, "magnetic_order": "none"}, "notes_on_the_results": {"notes": ["Two bands meet at the valence top, to within 5 meV.", "The remaining notes are on the crystal's structure and ground state.", "The crystal's relaxation moved far from the starting structure.", "The crystal's structure is within 0.1 Å of space group I4/mmm."]}, "run_times": {"this_property": ["r²SCAN+rVV10 single point with band energies, 6 runs (16 atoms, 36 k-points): from 5 s (bands at 42 k-points) to 52 s (bands at 320 k-points) on 16 vCPUs, summing to 2.5 min.", "BoltzTraP2, band interpolation and Boltzmann transport (16 atoms, 7 bands, 725 irreducible k-points): 15 s on 4 vCPUs (Intel Xeon).", "Together these used 41 vCPU-minutes."]}}